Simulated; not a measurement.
{"formula": "ScHfCu4", "space_group": "P4/mmm", "property": "plasma frequency and Fermi velocity", "method": {"name": "r²SCAN", "program": "The DFT code and BoltzTraP2 26.3.1", "known_error": "In our tests on 28 metals, its plasma frequencies missed the measured ones by 13% in the median and were mostly too high, most of all in the magnets Fe and FeSn, at 1.7 and 2.6 times the measured."}, "notes": ["BoltzTraP2 interpolated the bands from 528 irreducible k-points. The sums over the Fermi surface are at 300 K, without spin–orbit coupling. The plasma frequency is Drude's, unscreened. All electrons are taken to have one mean free path λ, which isn't calculated. Correlations that make electrons heavier are left out.", "These are the figures of the magnetic order that is given, and can change much with that order."], "caution": "The crystal's structure or ground state is in some doubt; see the notes after the results.", "values": {"plasma_frequency_eV": 3.75, "rms_fermi_velocity_1e5_m_per_s": 5.16, "resistivity_times_mean_free_path_1e-16_ohm_m2": 19.4, "lowest_plasma_frequency_eV": 2.28, "highest_plasma_frequency_eV": 4.31, "resistivity_times_mean_free_path_along_best_axis_1e-16_ohm_m2": 14.6, "resistivity_times_mean_free_path_along_worst_axis_1e-16_ohm_m2": 56.6, "spin_polarisation_of_current_percent": -22}, "structure": {"cell": {"a": 3.271, "c": 8.319}, "sites": [["Sc", "1a", 0, 0, 0], ["Hf", "1d", 0.5, 0.5, 0.5], ["Cu", "2g", 0, 0, 0.3244], ["Cu", "2h", 0.5, 0.5, 0.1752]], "relaxed_in": "r²SCAN", "starting_structure": "a calculated one from the Open Quantum Materials Database"}, "ground_state": {"method": "r²SCAN", "program": "dft", "energy_above_hull_meV_per_atom": 17, "magnetic_order": "ferromagnetic", "kind_of_order_is_decided_in_this_method": false}, "notes_on_the_results": {"notes": ["The plasma frequency is 4.31 eV in the ab plane and 2.28 along c, with a root mean square of 3.75.", "The resistivity times λ is 14.6 × 10⁻¹⁶ Ω m² in the ab plane and 56.6 along c, with a harmonic mean of 19.4.", "The mean plasma frequency is 2.34 eV for the majority spin and 2.93 eV for the minority spin, which add in squares. In these sums the two spins have 0.17 and 0.13 states per eV and atom, with root-mean-square velocities of 4.28 and 6.11 × 10⁵ m/s. With one relaxation time, the current's spin polarisation is 22%, in favour of the minority spin.", "The remaining notes are on the crystal's structure and ground state.", "The magnetic order is undecided, since a rougher run with opposed spins, which are slight within the atomic spheres, ended near or below parallel spins and wasn't followed up. DFT often gives a metal weak moments that the real one lacks, so this one's may not be real."]}, "run_times": {"this_property": ["r²SCAN single point with band energies (6 atoms, 968 k-points, bands at 92 k-points, spin-polarised): 26 s on 4 vCPUs (AMD EPYC).", "r²SCAN single point with band energies, 4 runs (6 atoms, 968 k-points, spin-polarised): from 10 s (bands at 216 k-points) to 22 s (bands at 320 k-points) on 16 vCPUs (AMD EPYC), summing to 61 s.", "BoltzTraP2, band interpolation and Boltzmann transport, 3 runs (6 atoms, 8 bands): from 12 s (92 irreducible k-points) to 14 s (528 irreducible k-points) on 4 vCPUs (AMD EPYC), summing to 39 s.", "Together these used 21 vCPU-minutes."]}}